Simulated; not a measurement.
{"property": "capture of carriers at a defect's level", "host": "α-Al₂O₃", "formula": "Al2O3", "space_group": "R-3c", "defect": "Ge on a site of Al next to Hf on a site of Al", "symbol": "Ge_Al–Hf_Al", "level": "(+2/+1)", "method": "Every value is calculated by DFT, and not measured, in our plane-wave PAW DFT code. Each is under its method's name: the screened hybrid HSE06; DD-r²SCAN, which is r²SCAN with a share of 1/ε∞ = 0.322 of unscreened exact exchange; the middle-range hybrid HISS; or plain r²SCAN, whose gap is too narrow. The cell has 190 sites, on r²SCAN's lattice, with one mean-value k-point and smooth cutoffs centred on 510 eV (HSE06 and HISS) and 540 eV (DD-r²SCAN and r²SCAN). Each charge's start came from a search of many sites, shapes and spins in r²SCAN and HSE06, on an earlier build. HSE06 relaxed those starts. To find two states that a downhill path joins, one charge's structure is then given the other charge and relaxed. Each method relaxed both states at those spins, and followed each along the line through the minima, with closed shells kept unpolarised. Lower electronic states were searched for at both minima's structures, and not at the other points. The points take a looser SCF tolerance than the default, which moved a test's energy by under 0.2 meV. Where the carrier leaves its orbital on the defect, the difference of the two curves is extended as a straight line. Levels have Kumagai and Oba's correction (Phys. Rev. B 89, 195205), and count from that method's own band edges. The ions beyond the cell are added, as a second vibration that a point charge displaces, to the relaxation energies, Huang–Rhys factors, light, barriers and cross-sections. Cross-sections follow Alkauskas, Yan and Van de Walle (Phys. Rev. B 90, 075202), on each method's anharmonic curves. All take HSE06's electron–phonon coupling with the bands within 26 meV of the edge, uncorrected for the cell's charge, and a point charge's Sommerfeld factor at HSE06's harmonic mean mass. That analysis is by our own code. There is no spin–orbit coupling, dispersion term, vibrational entropy or narrowing of the gap by vibrations.", "lab_check": {"result": "This kind missed most of the marks that were set before it was compared with measurements. Only its levels passed. The figures are HSE06's, mostly for Si, Ge and GaN, and no gate oxide or silicon nitride was checked.", "levels": "Passed in HSE06 and DD-r²SCAN, and missed in the other two. 55 of 57 were found, and missed by 0.13 eV on average (10% of the gap), and by up to 0.67. DD-r²SCAN's missed by 0.13, HISS's by 0.18 and r²SCAN's by 0.28. Differences within a host missed by 0.14 eV, which is 90% of their mean size, though those over 0.2 eV had the right sign in 93% of pairs. The only three in oxides (Ga₂O₃ and ZnO) were all about 0.4 eV too shallow (34 to 71% of their depth). HSE06's gaps of GaN and AlN are 8% too narrow, and the other hybrids' 5 to 16% too wide. Oxides' gaps may be further off.", "relaxation_energies": "Missed. 20 were too large by 0.17 eV on average (53% of the measured mean), as an offset and not a factor, and the other hybrids' were larger still. In GaN about 0.07 eV of that comes from how the measured ones are defined. Changes within a host were good to 28%, and those over 0.1 eV had the right sign in 96% of pairs. Ten phonon energies were 37% too low, largely as they leave out the ions beyond the cell.", "light": "Missed. All 16 energies were too low, by 0.45 eV on average (17%; DD-r²SCAN's missed by 12% and HISS's by 11%) and by up to 1.3 in ZnO, though changes over 0.2 eV within a host all had the right sign. Ten widths in GaN were within 11% on average, but their order was unreliable.", "cross_sections": "Missed badly. 30 of 44 got a value. The 16 that release under three times their relaxation energy were off by a median factor of 10, and by up to 10⁵. The other 14 were off by a median factor of about 6,000, and by up to 10¹⁰ or more, nearly all too low, as were all 7 at attractive centres.", "barriers": "Missed. The cross-sections' own had a value for only 11, which missed by 0.02 eV on average, or as much as their size. Of the 16 classical barriers on the curves, 8 were under 0.1 eV, and the rest were 0.12 to 2.3 eV. So a high barrier or a small cross-section here doesn't show that the real capture is slow."}, "known_error": "A random sample, of 69 levels of 25 defects, was repeated in HSE06 in a cell about twice as large, at one k-point. In gaps over 2 eV the levels moved by 0.3% of the gap on average, the relaxation energies by 1.5% of their mean and the barriers by 5% of theirs. In narrower gaps those were 1.3%, 7% and 27%, the last mostly in a few cases. Cross-sections typically moved under twofold, but at worst by over 10⁵ (in Ge). By the later, fuller set of those repeats, about one in nine distances between the minima, and one in seven Huang–Rhys factors, moved by 10% or more. Searching 26 crossings in all coordinates changed their barriers by about 20% of their mean, and lowered 5 by over 0.1 eV. In a small cell, VASP's HSE06 repeated 172 sums of the two relaxation energies to 0.3% of their mean in the wider gaps, and to 0.5% in the narrower. In one more it ended in another electronic state, and was 55% higher. A barrier that rests on an extended curve is rough. Searching 61 defects again, with three times the random moves, found a lower state at 7 of their 183 stable charges (4%).", "definitions": "Q is the mass-weighted distance along the straight line from the higher charge's minimum (x = 0) to the lower's (x = 1). A charge's relaxation energy is its energy at the other's structure above its own minimum. Its phonon energy is from the cell's curvature along Q about that minimum, and its Huang–Rhys factor counts the phonons in its relaxation. A barrier on the curves is the least classical energy at which the two states meet, with the carrier at its band's edge. Tunnelling or a crossing off the line can make a real activation energy far lower, and a repulsive centre's field adds to it. Marcus's is (released − λ)²/4λ, for the mean relaxation energy λ, where the two are within twofold. A capture is inverted if it releases more than the final charge's relaxation energy. Light's energies are vertical ones, between the level and that band's edge. They're given where they lie in the gap and both charges keep the carrier on the defect, and don't show that it glows. A width is at half height, for a Gaussian. It takes one vibration along the line for all those in the cell, and so is narrower than they would give wherever soft and stiff ones both take part. A cross-section is for direct capture by many phonons alone, into one final structure, and is the coefficient over √(3kT/m), with the density-of-states mass. It leaves out capture through excited or hydrogen-like states, other vibrations, Auger capture and light, so a real one can be far larger. The carrier is taken to be in its band, though many oxides trap holes by themselves. A host's atom between the sites, with an empty site beside it, has sometimes just swung aside by about 1 Å, with its bonds whole. A small v is a vacancy.", "notes_with_values_in_HSE06_unless_they_name_another_method": ["Some of these results are doubtful; see the notes after them."], "band_gap_eV": {"HSE06": 8.11, "DD-r²SCAN": 10.15, "HISS": 9.45, "r²SCAN": 7.15}, "level_above_valence_band_eV": {"HSE06": 5.51, "DD-r²SCAN": 6.74, "HISS": 6.33, "r²SCAN": 4.64}, "distance_between_the_minima_u½Å": {"HSE06": 1.92, "DD-r²SCAN": 2.09, "HISS": 2.02, "r²SCAN": 1.94}, "longest_move_of_an_atom_Å": {"HSE06": 0.22, "DD-r²SCAN": 0.26, "HISS": 0.24, "r²SCAN": 0.22}, "part_of_each_relaxation_energy_from_ions_beyond_the_cell_eV": 0.39, "states": [{"charge": 2, "net_spin_μB": 0, "structure_in_HSE06": "One Ge lies on a 6-fold site of Al, with 6 O at 1.84 to 1.96 Å. One Hf lies on a 6-fold site of Al, with 6 O at 1.95 to 2.16 Å. Those two atoms are 3.64 Å apart.", "relaxation_energy_eV": {"HSE06": 2.06, "DD-r²SCAN": 2.33, "HISS": 2.3, "r²SCAN": 1.99}, "phonon_energy_meV": {"HSE06": 66, "DD-r²SCAN": 67, "HISS": 68, "r²SCAN": 64}, "Huang_Rhys_factor": {"HSE06": 29.0, "DD-r²SCAN": 33.0, "HISS": 32.0, "r²SCAN": 28.0}}, {"charge": 1, "net_spin_μB": 1, "structure_in_HSE06": "One Ge lies on a 6-fold site of Al, with 6 O at 1.93 to 2.13 Å. One Hf lies on a 6-fold site of Al, with 6 O at 1.98 to 2.13 Å. Those two atoms are 3.60 Å apart.", "relaxation_energy_eV": {"HSE06": 1.66, "DD-r²SCAN": 1.74, "HISS": 1.74, "r²SCAN": 1.56}, "phonon_energy_meV": {"HSE06": 59, "DD-r²SCAN": 59, "HISS": 60, "r²SCAN": 57}, "Huang_Rhys_factor": {"HSE06": 25.0, "DD-r²SCAN": 26.0, "HISS": 26.0, "r²SCAN": 24.0}}], "electron_capture": {"reaction": "Ge_Al–Hf_Al(+2) + e⁻ → Ge_Al–Hf_Al(+1)", "centre": "attractive", "energy_released_eV": {"HSE06": 2.61, "DD-r²SCAN": 3.41, "HISS": 3.12, "r²SCAN": 2.51}, "barrier_rests_on_an_extended_curve_in": "DD-r²SCAN, HISS and r²SCAN", "barrier_on_the_curves_eV": {"DD-r²SCAN": "0.2 to 0.3, by where the extension begins", "r²SCAN": "0.2 to 0.3, by where the extension begins"}, "Marcus's_barrier_eV": {"HSE06": 0.07, "DD-r²SCAN": 0.23, "HISS": 0.15, "r²SCAN": 0.08}, "emitted_light_eV": {"HSE06": 0.95, "DD-r²SCAN": 1.68, "HISS": 1.38, "r²SCAN": 0.95}, "its_width_at_0_K_eV": {"HSE06": 0.61, "r²SCAN": 0.62}, "absorbed_light_that_frees_the_carrier_eV": {"HSE06": 4.67, "DD-r²SCAN": 5.75, "HISS": 5.42, "r²SCAN": 4.5}, "doubts_on_the_cross_section": "With the coupling at Ge_Al–Hf_Al(+2) instead, HSE06 gives 1.2e-15 cm².", "direct_multiphonon_cross_section_at_300_K_cm²": {"HSE06": 1.8e-14, "HISS": 7.7e-14}, "its_range_among_the_hybrids_in_decades": 0.6, "in_HSE06": {"coupling_eV_per_u½Å": 0.21, "coupling_taken_at": "Ge_Al–Hf_Al(+1)", "Sommerfeld_factor_at_300_K": 20.0, "coefficient_at_300_K_cm³_per_s": 3.5e-07, "cross_section_cm²": {"150 K": 3.2e-14, "450 K": 1.7e-14}, "its_activation_energy_near_300_K_eV": -0.01}}, "hole_capture": {"reaction": "Ge_Al–Hf_Al(+1) + h⁺ → Ge_Al–Hf_Al(+2)", "centre": "repulsive", "energy_released_eV": {"HSE06": 5.51, "DD-r²SCAN": 6.74, "HISS": 6.33, "r²SCAN": 4.64}, "barrier_on_the_curves_eV": {"DD-r²SCAN": "over 2.5"}, "Marcus's_barrier_eV": {"HSE06": 1.79, "DD-r²SCAN": "over 2.5", "HISS": 2.29, "r²SCAN": 1.16}, "emitted_light_eV": {"HSE06": 3.44, "DD-r²SCAN": 4.4, "HISS": 4.03, "r²SCAN": 2.65}, "its_width_at_0_K_eV": {"HSE06": 0.86, "DD-r²SCAN": 0.9, "HISS": 0.9, "r²SCAN": 0.84}, "absorbed_light_that_frees_the_carrier_eV": {"HSE06": 7.17, "DD-r²SCAN": 8.47, "HISS": 8.07, "r²SCAN": 6.2}, "direct_multiphonon_cross_section_at_300_K_cm²": {"HSE06": "under 1e-24", "DD-r²SCAN": "under 1e-24", "HISS": "under 1e-24", "r²SCAN": "under 1e-24"}, "in_HSE06": {"coupling_eV_per_u½Å": 0.027, "coupling_taken_at": "Ge_Al–Hf_Al(+2)", "Sommerfeld_factor_at_300_K": 0.0013}}, "agreement_between_methods": {"the_level_lies": {"in the gap's upper half": "HSE06, DD-r²SCAN, HISS and r²SCAN"}, "the_lower_barrier_on_the_curves_is": {"the electron's": "HSE06 and HISS"}, "the_electron's_capture_is": {"inverted": "HSE06, DD-r²SCAN, HISS and r²SCAN"}, "the_hole's_capture_is": {"inverted": "HSE06, DD-r²SCAN, HISS and r²SCAN"}, "range_of_λ_among_the_hybrids_as_percent_of_its_mean": 9}, "atoms_in_HSE06": {"orbital_that_takes_the_carrier": "By Löwdin's projections at x = 0.5 and one k-point, which can make like atoms differ, it has 43% on Ge1 (mostly s), 9% on O2 (mostly p), 8% on O1 (mostly p), 8% on O3 (mostly p), 7% on Hf1 (mostly d) and 5% on O7 (mostly p), and 1% on the half of the atoms that is furthest from the defect.", "bonds_and_near_distances_that_change_most_Å_from_+2_to_+1": ["O3–Ge1 1.854 → 2.054", "O7–Ge1 1.955 → 2.131", "O2–Ge1 1.851 → 1.997", "O2–Al1 2.042 → 1.913", "O5–Ge1 1.942 → 2.069", "O3–Hf1 2.163 → 2.067"], "columns": "atom | place at x = 0, in Å from the defect's middle | move to x = 1, in Å | moments at x = 0 and 1, in μB | Bader charges likewise", "nearest_atoms": ["Ge1 | 1.21 0.69 -1.17 | 0.03 0.02 0.09 | 0.00 0.36 | 2.60 1.97", "Hf1 | -1.21 -0.69 1.17 | 0.01 -0.02 -0.02 | 0.00 0.02 | 2.74 2.73", "O1 | 2.83 0.59 -0.31 | 0.16 -0.01 0.02 | 0.00 0.11 | -1.57 -1.59", "O2 | 0.46 2.15 -0.32 | -0.06 0.19 0.04 | 0.00 0.12 | -1.57 -1.61", "O3 | 0.33 -0.72 -0.35 | -0.11 -0.19 0.01 | 0.00 0.12 | -1.51 -1.52", "O4 | 1.90 1.95 -2.46 | 0.01 0.04 -0.03 | 0.00 0.05 | -1.61 -1.62", "O5 | 1.94 -0.56 -2.46 | 0.03 -0.03 -0.05 | 0.00 0.05 | -1.61 -1.63", "O6 | -3.02 -0.78 1.91 | -0.01 -0.01 -0.01 | 0.00 0.00 | -1.58 -1.60", "O7 | -0.25 0.67 -2.46 | -0.06 -0.01 -0.08 | 0.00 0.06 | -1.61 -1.64", "O8 | -0.18 -2.21 1.90 | -0.01 -0.02 0.04 | 0.00 0.00 | -1.59 -1.60", "O9 | -0.36 0.93 1.89 | 0.00 0.00 -0.02 | 0.00 0.00 | -1.59 -1.60", "O10 | -1.96 -1.96 -0.34 | -0.06 -0.02 0.00 | 0.00 0.01 | -1.63 -1.64", "O11 | -1.90 0.63 -0.34 | 0.01 0.01 0.00 | 0.00 0.00 | -1.63 -1.64", "Al1 | 1.22 3.46 1.06 | -0.02 0.01 -0.01 | 0.00 0.01 | 2.59 2.59"]}, "curves_in_HSE06": {"columns": "x | Q in u½Å | the cell's energy in eV above its own minimum, of Ge_Al–Hf_Al(+2) | of Ge_Al–Hf_Al(+1). Brackets mark a point that the curve leaves out, as one charge's electrons are changing their state there or before it, and a dash one that wasn't obtained.", "points": ["-1.07 | -2.06 | 2.618 | –", "-0.81 | -1.55 | 1.416 | –", "-0.54 | -1.04 | 0.615 | (2.266)", "-0.28 | -0.53 | 0.154 | 1.711", "0.00 | 0.00 | 0.000 | 1.263", "0.25 | 0.48 | 0.117 | 0.816", "0.50 | 0.96 | 0.449 | 0.386", "0.75 | 1.44 | 0.974 | 0.098", "1.00 | 1.92 | 1.669 | 0.000", "1.30 | 2.50 | 2.698 | 0.139", "1.63 | 3.13 | 4.022 | 0.591", "1.97 | 3.79 | 5.614 | 1.387", "2.35 | 4.52 | 7.511 | 2.582"]}, "host_crystal": {"primitive_cell_Å": ["-4.7596 0.0000 0.0000", "2.3798 -4.1219 0.0000", "-2.3798 1.3740 4.3321"], "supercell_matrix": [[-2, -3, -1], [0, 2, -1], [3, 0, -1]], "nearest_image_Å": 12.7, "means_over_directions_in_r²SCAN": {"optical_permittivity": 3.1, "static_permittivity": 10.1, "mean_longitudinal_optical_phonon_meV": 108}, "masses_of_one_band_and_valley_in_HSE06": {"electron": {"density_of_states": 0.38, "harmonic_mean": 0.38}, "hole": {"density_of_states": 2.1, "harmonic_mean": 0.9}}}, "notes_on_the_results": {"notes_with_values_in_HSE06_unless_they_name_another_method": ["This Ge_Al–Hf_Al(+1) lies 0.28 eV above the lowest that was found at that charge, and so is metastable. The level between the two charges' lowest states is at 5.23 eV from the valence band's edge.", "Ge_Al–Hf_Al(+1) is never the lowest charge (a negative U), by at least 0.52 eV: +2 and 0 are equal at 4.71 eV from the valence band's edge.", "In the search for starts this pair at +2 lay above its separated parts at every Fermi level, so there it isn't bound, and would last only while they can't move.", "In HSE06 the carrier moves to other atoms on the way to the conduction band, and the curves follow it. Its first orbital might give a lower barrier.", "In DD-r²SCAN and HISS the carrier changes its orbital on the defect between the minima. The curves keep to one orbital, so barriers beyond that change are less sure."]}, "run_times": ["HSE06 relaxation and search for lower electronic states in our DFT code, 4 runs (190 atoms): 21 to 26 s each on one H100.", "HSE06 in our DFT code: both charges' relaxations, the points of both curves, and the searches for lower electronic states (190 atoms): 160 s on one H100.", "HSE06 relaxation of the perfect supercell, and band edges in the primitive cell, in our DFT code (190 atoms): 22 s on one H200.", "HSE06 electron–phonon couplings with the band edges in our DFT code (190 atoms): 108 s on one H100.", "DD-r²SCAN in our DFT code: both charges' relaxations, the points of both curves, and the searches for lower electronic states (190 atoms): 209 s on one H100.", "DD-r²SCAN relaxation of the perfect supercell, and band edges in the primitive cell, in our DFT code (190 atoms): 14 s on one H200.", "HISS in our DFT code: both charges' relaxations, the points of both curves, and the searches for lower electronic states (190 atoms): 257 s on one H100.", "HISS relaxation of the perfect supercell, and band edges in the primitive cell, in our DFT code (190 atoms): 28 s on one H200.", "r²SCAN in our DFT code: both charges' relaxations, the points of both curves, and the searches for lower electronic states (190 atoms): 606 s on 32 vCPUs (Intel Xeon 6975P-C).", "r²SCAN relaxation of the perfect supercell, and band edges in the primitive cell, in our DFT code (190 atoms): 12 s on 32 vCPUs (AMD EPYC)."]}